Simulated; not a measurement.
{"step": "RuH2(PF3)4* → RuH(PF3)4* + H*", "covered_by": "Al*, 24 in the cell, or 14.9 a nm²", "face": "RuAl(100)", "about": "Part of a network of reactions for the thermal atomic layer deposition of RuAl on itself. The slab was cut from the crystal at rev-vdW-DF2's lattice (a = 2.993 Å), and is 8.8 Å thick, with its lowest 57% of atoms held and Al outermost. In rev-vdW-DF2 it had the lowest surface energy of 8 endings of 5 low-index faces that aren't polar, each in its smallest cell, at chemical potentials midway between those of the film's equilibria with its two neighbouring solids. In rev-vdW-DF2's tests of this slab with Cl, CO and an adatom, a finer k-mesh than the energies' moved an energy of adsorption by up to 0.02 eV (0.9%), a wider cell (where the site was the same) by 0.02 eV (0.9%), and more held layers by 0.02 eV (1.2%), where the percentages are of those energies' mean size.", "method": "Plane-wave PAW DFT in our DFT code. rev-vdW-DF2 made the structures and vibrations, from starts that learned potentials proposed, and r²SCAN+rVV10, optB88-vdW and RPBE are single points on those structures. optB88-vdW is close kin to rev-vdW-DF2, so their agreement shows little. RPBE has no dispersion, so it binds large fragments too weakly, to the slab and to each other. A star marks what is adsorbed. Energies are electronic, with no zero-point energy unless they say so. PET-MAD ran with D3 dispersion. The slab is Al72Ru54, with its lowest 72 atoms held, in a cell of 1.61 nm² by 32.5 Å, with a dipole correction. Its k-mesh is 2×2 shifted for structures and 3×3 for energies, which are extrapolated from a Gaussian smearing of 0.2 eV. Each energy had a search for lower electronic states. rev-vdW-DF2's also tested for a magnet, and the other methods have spin only where it found one. In a bond or a structure the slab's atoms are marked (s) and the layer's (l), and z is from the slab's highest atom under the layer alone. Atoms count as bonded within 1.22 times the sum of their covalent radii plus 0.1 Å, and hollows of different stacking aren't told apart. Wavenumbers are with the slab held still, so by the reduced mass the stretch of a bond to one of its atoms is too low, by up to about half where that atom is much the lighter. The layer is held still too, so the stretch of a heavy atom's bond to one of its light atoms can be several times too low. The layer serves as the surface. Its atoms stay near their places in the lowest arrangement found in which all touch the slab, and none of the slab's moves by over about 1.8 Å. Each energy is taken against that layer alone. Whatever the equation names is added to the whole layer. Whether such a layer would form, or last at a process's temperature, isn't tested here. Each reactant and product is at its lowest found, in a cell of its own with the whole layer. But RuH2(PF3)4* was sought by landing the free molecule, so a lower form may lie behind a barrier. A path may pass through such a form, and the values still count from the given one.", "the_layer_alone_in_rev-vdW-DF2": {"copies_by_their_bonds": {"Al to 4 Al and 1 Ru": 12, "Al to 4 Al": 6, "no bond to the slab": 6}, "contacts_of_bonding_length_between_copies": {"Al–Al": 60}}, "search": "The learned potential PET-MAD began 18 scans and 40 guesses with the bonds half made, and refined the lowest. DFT tried 4 of its lowest paths, and a lower one may exist. Moves between sites are taken to be faster than the step.", "known_errors": ["Against 15 barriers of small molecules on Ru, Rh, Ir and NiAl, derived from measurements (three are those of functionals that match molecular beams, one of them RPBE), the mean absolute error was 0.41 eV (46% of the mean size) in rev-vdW-DF2, 0.50 (55%) in r²SCAN+rVV10, 0.35 (39%) in optB88-vdW and 0.16 (18%) in RPBE. On average rev-vdW-DF2 put the 7 from the gas 0.56 eV (77%) too low, the 5 splittings on the surface 0.29 eV (31%) too low and the 3 recombinations 0.28 eV (22%) too high. In rev-vdW-DF2, 29 differences between them of over 0.2 eV (0.87 on average) were 58% off, and 86% had the right sign. So rev-vdW-DF2 missed our pass mark (0.2 eV and 25%, with differences under 50% off and 85% right in sign). RPBE met it. Trends between faces are barely tested. No measured case had a halogen, a precursor or a large ligand, or was on Mo or a silicide.", "In all 26 whole reactions that were checked against tabulated enthalpies (of metal halides, carbonyls and RuO₄), all four methods put the way from the gaseous precursor to the film too far uphill, by a mean 1.6 to 1.9 eV a molecule (47% to 57% of the mean size). Their spread doesn't show this error, and how it's shared among the steps is unknown.", "That check is of clean faces. Among spectators only two values were checked, water's binding among O on Ru and CO's barrier to burning among O on Rh (with 0.44 of a layer, against the measured 0.5), and the mean absolute error was 0.18 eV (20% of the mean size) in rev-vdW-DF2, 0.33 (37%) in r²SCAN+rVV10, 0.18 (21%) in optB88-vdW and 0.27 (30%) in RPBE. These are too few for a pass.", "A lower arrangement may exist. A fragment that is no step's reactant has seldom had such a start.", "Of 161 random states and tops on covered faces, a search twice as long from another seed found one lower by over 0.1 eV for 29 (18%), by 1.12 eV at most, and only a higher one for 25. It found one for 1 of the 2 that had none.", "In 14 random cases with no spin in the narrower cells, VASP's r²SCAN+rVV10 gave the saddles' heights over their two ends within 0.008 eV of this program's on average (1.0% of their mean size), and 0.04 eV at worst."], "outcome": "The top is a saddle that was converged on DFT's forces, with a negative curvature along its mode. DFT relaxations from its two sides gave the structures before and after it. Those could stop at 0.05 eV/Å, so either may be a shelf and no true minimum.", "top_above_the_reactants_eV": {"covered": {"rev-vdW-DF2": 0.25, "r²SCAN+rVV10": 0.18, "optB88-vdW": 0.28, "RPBE": 0.24, "range": "0.10 eV, 42% of their mean size (0.10 eV without RPBE)"}}, "top_above_the_free_molecule_eV": {"covered": {"rev-vdW-DF2": -0.38, "r²SCAN+rVV10": -0.49, "optB88-vdW": -0.56, "RPBE": 0.69, "range": "1.25 eV, 236% of their mean size (0.18 eV without RPBE)", "signs": "differ, but only by RPBE's"}}, "rates": {"about": "By transition-state theory, at kT/h over the highest in free energy of the top and the two sides, with no tunnelling, diffusion or count of equivalent paths. Where two fragments meet, a constant is per site, and is to be multiplied by both coverages. The adsorbate's atoms vibrate harmonically on a rigid slab, with imaginary modes and those under 50 cm⁻¹ raised to that, which understates the entropy of what is loosely bound. They leave out the layer's own vibrations and the entropy of its arrangements. The products apart have no energy here, so no rise to them is counted.", "°C": [200, 300, 400], "forward": {"rev-vdW-DF2_zero_point_change_to_the_top_eV": -0.13, "rev-vdW-DF2_prefactor_over_the_top_at_300_°C_per_s": "7.3e+12", "log10_rate_constant_per_s": {"rev-vdW-DF2": [11.5, 11.8, 12.0], "r²SCAN+rVV10": [12.2, 12.4, 12.6], "optB88-vdW": [11.2, 11.6, 11.8], "RPBE": [11.6, 11.9, 12.1], "range": [1.0, 0.8, 0.8], "range_without_RPBE": [1.0, 0.8, 0.8]}}, "from_the_gas": {"about": "Of an ideal gas that is trapped at every collision, and then either leaves or takes this step, on 15 sites a nm².", "collisions_per_site_and_s_at_10_Pa": [3800.0, 3400.0, 3200.0], "log10_chance_per_collision": {"rev-vdW-DF2": [-0.4, -1.0, -1.4], "r²SCAN+rVV10": [-0.1, -0.3, -0.7], "optB88-vdW": [0.0, -0.1, -0.3], "RPBE": [-11.6, -10.3, -9.4], "range": [11.6, 10.2, 9.1], "range_without_RPBE": [0.4, 0.9, 1.1]}}}, "in_rev-vdW-DF2": {"apart": {"RuH2(PF3)4*": "no bond to the slab"}, "along_the_path": {"before": {"eV_against_the_top_on_the_structures_mesh": -0.12, "parting_Ru1–H18_Å": 1.72, "bonded": "no bond to the slab"}, "top": {"eV_against_the_top_on_the_structures_mesh": 0.0, "parting_Ru1–H18_Å": 1.97, "bonded": "Ru to 1 Al; H to 1 Al (×2)"}, "after": {"eV_against_the_top_on_the_structures_mesh": -0.81, "parting_Ru1–H18_Å": 3.6, "bonded": "Ru to 1 Al; H to 1 Al"}}, "at_the_top": {"bonds_to_the_slab_Å": {"Ru1–Al(l)": [3.14], "H18–Al(l)": [1.8], "H19–Al(l)": [1.86]}, "own_bonds_Å": {"Ru1–P3": 2.27, "F2–P3": 1.57, "P3–F4": 1.58, "P3–F5": 1.57, "Ru1–P7": 2.24, "F6–P7": 1.58, "P7–F8": 1.58, "P7–F9": 1.58, "Ru1–P11": 2.27, "F10–P11": 1.57, "P11–F12": 1.57, "P11–F13": 1.58, "Ru1–P15": 2.26, "F14–P15": 1.58, "P15–F16": 1.58, "P15–F17": 1.58, "Ru1–H18": 1.97, "Ru1–H19": 1.71}, "bader_charge_e": -0.82, "bader_charges_e": {"Ru1": 0.11, "F2": -0.8, "P3": 2.4, "F4": -0.79, "F5": -0.8, "F6": -0.79, "P7": 2.39, "F8": -0.8, "F9": -0.8, "F10": -0.8, "P11": 2.4, "F12": -0.8, "F13": -0.79, "F14": -0.79, "P15": 2.38, "F16": -0.79, "F17": -0.79}, "work_function_eV": {"the_layer_alone": 4.27, "with_it": 4.28}, "wavenumbers_cm-1": "171i 15 17 18 20 24 38 47 48 49 50 59 62 72 78 97 165 166 170 184 195 198 200 203 207 280 281 316 333 333 341 344 355 361 369 402 471 474 479 507 591 633 767 776 794 802 808 814 823 825 838 840 848 852 861 905 1590", "structure_Å": "Ru1 0.00 0.00 6.09; F2 -1.34 2.91 5.17; P3 -1.65 1.53 5.87; F4 -2.29 2.09 7.19; F5 -2.99 1.18 5.12; F6 1.04 1.09 9.06; P7 1.22 1.24 7.50; F8 2.80 1.13 7.46; F9 1.12 2.82 7.43; F10 1.23 -2.97 5.10; P11 1.55 -1.63 5.87; F12 2.93 -1.29 5.19; F13 2.11 -2.28 7.19; F14 -1.16 -1.16 9.01; P15 -1.27 -1.28 7.44; F16 -1.14 -2.86 7.34; F17 -2.84 -1.18 7.33; H18 -1.02 -1.03 4.75; H19 0.87 0.88 4.91; Al(l) 0.64 0.63 3.08; Al(l) -1.64 -1.64 3.17"}}, "notes": ["On the clean face's lowest proposed path DFT found no saddle, as it only falls towards the products, so there is no top to compare.", "RuH2(PF3)4* is taken as it lands from the gas, with no full bond from its Ru to the slab. A form with one may be much lower, and may be the one in which it lands on another face.", "In RPBE the reactant lies above the free molecule at this structure, so barriers and rates from that state mean little there."], "doubts": ["Some of these results are doubtful; see the notes after them."], "notes_on_the_results": {"doubts": ["In rev-vdW-DF2 3 of 4 starts of RuH2(PF3)4* on the clean face didn't stay as they were. The lowest of those became RuH2(PF2)2(PF3)2* + 2 F*, 5.17 eV below the given state, which may be short-lived.", "The layer itself may not last. In rev-vdW-DF2 a structure of it in which a copy rose out of contact with the slab lay 0.27 eV lower, and was set aside."]}, "run_times": ["a search for a fragment's layers with the learned potential PET-MAD (162 atoms): 1,801 s on 16 vCPUs (AMD EPYC).", "anneals by molecular dynamics, and relaxations with a learned potential, and not DFT (150 atoms): 136 s on one shared H100.", "relaxations with a learned potential, and not DFT (150 atoms): 1 s on one shared H100.", "rev-vdW-DF2 relaxation of a slab in our DFT code, 4 runs (150 atoms): 68 to 233 s each on 16 vCPUs (AMD EPYC, Intel Xeon).", "rev-vdW-DF2 single point on a slab in our DFT code, with a search for lower electronic states, 3 runs (150 atoms): 96 to 552 s each on 16 vCPUs (AMD EPYC, Intel Xeon).", "a search for a fragment's poses with the learned potential PET-MAD (169 atoms): 2,036 s on 16 vCPUs (AMD EPYC).", "a search for a step's saddles with the learned potential PET-MAD (169 atoms): 3,516 s on 16 vCPUs (Intel Xeon).", "rev-vdW-DF2 search for a saddle and its ends in our DFT code, with the learned potential PET-MAD choosing the steps (169 atoms): 7,165 s on 16 vCPUs (Intel Xeon).", "r²SCAN+rVV10 single point on a slab in our DFT code, with a search for lower electronic states, 2 runs (150 to 169 atoms): 295 to 439 s each on 16 vCPUs (AMD EPYC).", "optB88-vdW single point on a slab in our DFT code, with a search for lower electronic states, 2 runs (150 to 169 atoms): 123 to 342 s each on 16 vCPUs (AMD EPYC, Intel Xeon).", "RPBE single point on a slab in our DFT code, with a search for lower electronic states, 2 runs (150 to 169 atoms): 66 to 125 s each on 16 vCPUs (AMD EPYC, Intel Xeon).", "a run of our DFT code that needed more memory (169 atoms): 823 s on 16 vCPUs (Intel Xeon).", "rev-vdW-DF2 single point on a slab in our DFT code, with a search for lower electronic states (169 atoms): 223 s on 32 vCPUs (AMD EPYC).", "rev-vdW-DF2 force constants of an adsorbate by finite differences in our DFT code, 4 runs (169 atoms): 769 to 2,156 s each on 16 vCPUs (AMD EPYC, Intel Xeon)."]}